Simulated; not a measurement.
{"formula": "Pd4CuIn", "space_group": "C2/m", "property": "plasma frequency and Fermi velocity", "method": {"name": "r²SCAN", "program": "The DFT code and BoltzTraP2 26.3.1", "known_error": "In our tests on 28 metals, its plasma frequencies missed the measured ones by 13% in the median and were mostly too high, most of all in the magnets Fe and FeSn, at 1.7 and 2.6 times the measured."}, "notes": ["BoltzTraP2 interpolated the bands from 1686 irreducible k-points. The sums over the Fermi surface are at 300 K, without spin–orbit coupling. The plasma frequency is Drude's, unscreened. All electrons are taken to have one mean free path λ, which isn't calculated. Correlations that make electrons heavier are left out."], "values": {"plasma_frequency_eV": 5.84, "rms_fermi_velocity_1e5_m_per_s": 7.37, "resistivity_times_mean_free_path_1e-16_ohm_m2": 11.0, "lowest_plasma_frequency_eV": 5.36, "highest_plasma_frequency_eV": 6.08, "resistivity_times_mean_free_path_along_best_axis_1e-16_ohm_m2": 9.99, "resistivity_times_mean_free_path_along_worst_axis_1e-16_ohm_m2": 12.8}, "structure": {"cell": {"a": 4.743, "b": 8.481, "c": 4.72, "beta": 106.67}, "sites": [["Pd", "4g", 0, 0.3339, 0], ["Pd", "4h", 0, 0.162, 0.5], ["Cu", "2a", 0, 0, 0], ["In", "2d", 0, 0.5, 0.5]], "relaxed_in": "r²SCAN", "starting_structure": "a calculated one from the Alexandria database"}, "ground_state": {"method": "r²SCAN", "program": "dft", "energy_above_hull_meV_per_atom": 57, "magnetic_order": "none"}, "notes_on_the_results": {"notes": ["The plasma frequency is 6.08 eV along b, 6.05 at 12° from a and 5.36 at 12° from the normal to the ab plane, with a root mean square of 5.84. On their own k-mesh, these sums have 0.36 states per eV and atom at the Fermi level.", "The resistivity times λ is 9.99 × 10⁻¹⁶ Ω m² along b, 10.6 at 5° from a and 12.8 at 5° from the normal to the ab plane, with a harmonic mean of 11.0."]}, "run_times": {"this_property": ["r²SCAN single point with band energies, 6 runs (6 atoms, 525 k-points): from 5 s (bands at 256 k-points) to 19 s (bands at 654 k-points) on 16 vCPUs, summing to 69 s.", "BoltzTraP2, band interpolation and Boltzmann transport, 3 runs (6 atoms, 6 bands): from 15 s (256 irreducible k-points) to 33 s (1,686 irreducible k-points) on 4 vCPUs (AMD EPYC), summing to 64 s.", "Together these used 23 vCPU-minutes."]}}